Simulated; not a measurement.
{"formula": "SrLa2Ag2Al7", "space_group": "R-3m", "property": "Bader charges", "method": {"name": "r²SCAN, with Bader's analysis of the density", "program": "our DFT code", "known_error": "In our tests on over 100 crystals, our DFT code's and VASP's mean charges of an element differed by 0.01 e in the median, and by about 0.3 e at most, in perchlorates, where our DFT code's match a calculation with all the electrons."}, "notes": ["Sites are numbered by element in the order of the structure's list, and are given only where an element's atoms differ by 0.05 e or more.", "A Bader charge is not an oxidation state: in a salt it's usually smaller, and in an alloy it also counts how the atoms share the space.", "Our own script averages the atoms' charges, and gives any maximum of the density on a bond between two like atoms of a non-metal or metalloid to those atoms.", "Electrons between the atoms, as in an electride, count as an atom's unless the density has a maximum there."], "structure": {"cell": {"a": 5.724, "c": 27.097}, "sites": [["Sr", "3a", 0, 0, 0], ["La", "6c", 0, 0, 0.1432], ["Ag", "6c", 0, 0, 0.3363], ["Al", "3b", 0, 0, 0.5], ["Al", "18h", 0.1627, 0.8373, 0.2519]], "relaxed_in": "r²SCAN", "starting_structure": "a calculated one from the Open Quantum Materials Database"}, "values": {"mean_charges_e": {"Sr": 1.35, "La": 1.11, "Ag": -1.27, "Al": -0.15}, "charges_of_unlike_sites_e": {"Al1": -0.34, "Al2": -0.11}, "mean_basin_volumes_Å3": {"Sr": 19.0, "La": 23.6, "Ag": 25.5, "Al": 19.9}}, "ground_state": {"method": "r²SCAN", "program": "our DFT code", "energy_above_hull_meV_per_atom": 0, "magnetic_order": "none"}, "run_times": {"this_property": ["Our DFT code, r²SCAN single point with Bader charges (12 atoms, 392 k-points): 28 s on 4 vCPUs (AMD EPYC)."]}}